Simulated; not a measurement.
{"film": "amorphous Ga₂O₃", "defect": "one added H", "method": "Plane-wave PAW DFT in VASP 6.6.1, with the potentials In_d, Ga_d_GW, Zn, O and H, at 450 eV, in a periodic amorphous cell of about 72 metal atoms, made self-consistent at the one k-point (¼, ¼, ¼). Each run begins with a rough one in PBEsol, which in a charged cell gives a BRMIX warning, as it starts from neutral atoms. Every run is a single point at a structure that r²SCAN relaxed in our DFT code, in a cell that a learned potential had quenched. A defect's structure is a minimum from a search about one site. It needn't be the lowest there, nor its charge the stable one. The cell has one defect for about 100 O, and a uniform background cancels any charge. Its O are matched to the perfect film's by the least movement, which also names any vacant site, and a distance from the defect is from the nearest of that site and its H. r²SCAN and LAK are meta-GGAs, and HSE06 is a screened hybrid. A quadrupole coupling, as NMR sees it, is C_Q = eQV_zz/h, where V_zz is the largest principal value in size of the electric field gradient at the nucleus, with the atoms at rest and no spin. η is that tensor's asymmetry, from 0 to 1, and near 1 the sign of C_Q means little. Q is 2.85783 for ²H, −25.58 for ¹⁷O, 772 for ¹¹⁵In, 107 for ⁷¹Ga and 122 for ⁶⁷Zn, in mb (Pyykkö, Mol. Phys. 116, 1328, 2018), the last good to 8%. The cores are frozen, so their polarisation is left out. The atoms described are any H, any hydroxyl's O, the nearest metal to any H on metal and, where electrons are trapped, the nearby metal or pair of metals whose spheres gain most s electrons in r²SCAN. Beside an H, those must also match the metals that hold the electrons in our DFT code. If that leaves no O or no metal, the most changed one is added, which is that within 4 Å whose 1s level the defect moves most, up or down. In, Ga and Zn count as bonded to O within 2.65, 2.35 and 2.5 Å, and to H within 2.45, 2.2 and 2.25, and H to O within 1.3.", "film's_making": "The film is modelled by 8 cubic, periodic and stoichiometric cells of 180 atoms, with no surface and no hydrogen of their own. A learned potential cooled each from a melt, at 10 K/ps from 1,900 to 700 K, at no pressure. r²SCAN relaxed the cells to zero pressure, though a cube keeps a shear stress of about 1 GPa, and aged them: it put a vacancy (neutral, and +2) or a proton at each O, or a hydride beside each metal atom, relaxed, undid that and relaxed again, and kept any form that was over 0.04 eV lower with no O–O or metal–metal bond. A wider search can still find lower ones. A sputtered or ALD film isn't made so, and its structure may differ.", "known_errors": "Against PySCF's r²SCAN with all electrons in 11 small molecules, the gradients at In, Ga and Zn were on average 10 to 12% too small with the usual potentials, and 2 to 4% with semicore ones, which free the next s and p shells. With either they were about 4% too small at O, and 3% too large at H. In four cells of amorphous InGaZnO₄, semicore potentials raised In's by 10%, Ga's by 9% and Zn's by 4%. No value here is corrected for that. In five defects' cells with the usual potentials, a cutoff of 600 eV or four k-points moved an element's in r²SCAN by under 1% on average. No larger cell was tried, and no second code has repeated a film.", "lab_check": "Against seven measured couplings of Zn, Ga and O in crystalline oxides and hydroxides, r²SCAN's median miss was 20%, which misses our bar of 15%, LAK's 20% and HSE06's 18%. r²SCAN's were 20 to 26% too small at three Ga, 43% at the one Zn, and up to 17% too large at three O. With semicore potentials, which we tried afterwards, its median miss was 18%. We found none at In or H, or in a film.", "series": "Quadrupole couplings: added H atoms in amorphous Ga₂O₃", "cell": {"name": "cell 4, site 104", "atoms_with_no_defect": "Ga72 O108", "side_Å": 12.82, "film's_density_g/cm³": 5.26}, "charge": "−1", "hydrogen_is": "H on metal", "atoms_within_4_Å_of_the_defect_or_described_below,_by_their_numbers_in_this_cell,_xyz_in_Å": "H 180: 0.00 0.00 0.00; Ga 56: -1.48 -0.50 0.27; Ga 32: 0.70 -1.86 -0.53; O 156: 0.05 1.19 2.19; O 148: -0.85 -1.68 -1.68; O 86: 1.31 2.18 -0.44; O 99: -1.00 -2.34 0.64; O 104: 1.94 -0.87 -1.56; Ga 65: 2.39 0.88 -1.16; Ga 35: 1.57 1.90 1.41; O 155: 2.65 0.49 0.89; O 134: -2.35 0.30 1.69; O 160: -2.89 0.06 -0.90; O 117: 1.66 -2.31 1.11; O 157: -1.00 0.69 -2.90; Ga 46: -1.67 1.96 2.39; Ga 63: -2.63 1.20 -2.29; Ga 64: 0.55 0.04 3.65; Ga 54: 3.14 -1.17 1.60; O 92: -0.41 -1.53 3.40; Ga 18: -0.80 -1.14 -3.49; Ga 48: 0.20 -2.95 2.33; Ga 25: -1.77 -3.24 -0.95; O 97: -2.19 3.08 0.98; O 94: 1.18 -3.62 -1.10; O 159: 2.03 1.49 -3.06; Ga 71: 0.26 1.90 -3.48", "about_this_form": ["This form came from a search for H on metal, which usually isn't the lowest at this charge: in r²SCAN a hydroxyl beside a metal–metal bond is often lower."], "nuclei": [{"nucleus": "²H of atom 180", "is": "an H on metal", "neighbours_(and_how_many_O_each_metal_has)": "Ga at 1.58 Å (3 O), Ga at 2.06 Å (5 O); nearest O at 2.49 and 2.52 Å", "C_Q_MHz": {"r²SCAN": 0.067, "LAK": 0.071, "HSE06": 0.068}, "η": {"r²SCAN": 0.34, "LAK": 0.33, "HSE06": 0.35}}, {"nucleus": "¹⁷O of atom 148", "is": "the most changed O within 4 Å", "neighbours_(and_how_many_O_each_metal_has)": "Ga at 1.88 Å (5 O), Ga at 1.94 Å (5 O), Ga at 1.96 Å (5 O)", "from_the_defect_Å": 2.52, "in_the_perfect_film": "Ga at 1.91 Å (5 O), Ga at 1.94 Å (5 O), Ga at 1.96 Å (5 O)", "moved_from_there_Å": 0.49, "in_the_perfect_film_in_r²SCAN": {"C_Q_MHz": 4.9, "η": 0.42}, "C_Q_MHz": {"r²SCAN": 4.08, "LAK": 3.95, "HSE06": 4.14}, "η": {"r²SCAN": 0.42, "LAK": 0.42, "HSE06": 0.45}}, {"nucleus": "⁷¹Ga of atom 56", "is": "the nearest metal to an H on metal", "neighbours": "O at 1.85, 1.91 and 1.94 Å; H at 1.58 Å; nearest metal Ga at 2.69 Å", "from_the_defect_Å": 1.58, "in_the_perfect_film": "O at 1.88, 1.91, 1.94, 1.95 and 2.06 Å; nearest metal Ga at 2.71 Å", "moved_from_there_Å": 0.74, "in_the_perfect_film_in_r²SCAN": {"C_Q_MHz": 17.1, "η": 0.79}, "C_Q_MHz": {"r²SCAN": -21.6, "LAK": -21.6, "HSE06": -22.3}, "η": {"r²SCAN": 0.31, "LAK": 0.3, "HSE06": 0.3}}], "other_atoms_within_4_Å": {"columns": "the atom (and its neighbours), its distance from the defect in Å, C_Q in MHz in the perfect film in r²SCAN, the same here in r²SCAN, LAK and HSE06, and η here in r²SCAN", "rows": ["Ga 32 (5 O and 1 H, was 5 O) 2.06 17.1 9.9 10.0 10.1 0.89", "O 156 (Ga3) 2.49 5.91 6.50 6.27 6.59 0.24", "O 86 (Ga3) 2.58 4.85 5.00 4.70 5.18 0.18", "O 99 (Ga4) 2.63 -1.84 2.58 2.41 2.63 0.43", "O 104 (Ga3) 2.63 7.18 6.54 6.18 6.72 0.07", "Ga 65 (5 O) 2.80 -17.6 -16.3 -16.5 -16.8 0.65", "Ga 35 (4 O) 2.84 15.1 18.3 18.3 18.8 0.59", "O 155 (Ga3) 2.84 -4.57 5.08 4.78 5.24 0.68", "O 134 (Ga3) 2.91 5.78 4.83 4.54 4.98 0.77", "O 160 (Ga3) 3.02 5.13 5.68 5.35 5.88 0.25", "O 117 (Ga4) 3.06 2.67 2.24 2.15 2.35 0.55", "O 157 (Ga3) 3.15 6.00 5.74 5.35 5.94 0.35", "Ga 46 (5 O) 3.51 -9.1 7.0 7.0 7.3 0.59", "Ga 63 (4 O) 3.69 9.8 15.1 15.0 15.6 0.60", "Ga 64 (5 O) 3.70 -16.9 -24.0 -24.3 -24.9 0.16", "Ga 54 (5 O) 3.72 -3.3 -8.6 -8.7 -8.8 0.79", "O 92 (Ga3) 3.75 5.86 5.80 5.47 5.96 0.35", "Ga 18 (5 O) 3.75 10.8 13.4 13.4 13.6 0.50", "Ga 48 (6 O) 3.77 -13.0 -18.1 -18.3 -18.8 0.97", "Ga 25 (5 O, was 4 O) 3.82 -17.9 15.7 15.6 16.0 0.32", "O 97 (Ga3) 3.90 4.88 4.74 4.37 5.02 0.32", "O 94 (Ga3) 3.96 5.48 6.00 5.70 6.17 0.33", "O 159 (Ga3) 3.97 6.71 6.61 6.29 6.78 0.20", "Ga 71 (4 O) 3.98 10.4 11.4 11.5 11.7 0.50"]}, "run_times": ["r²SCAN ground state, with core levels and field gradients, in VASP, 2 runs (180 to 181 atoms): 483 to 662 s each on 16 vCPUs (AMD EPYC, Intel Xeon).", "LAK ground state, with core levels and field gradients, in VASP (181 atoms): 847 s on 16 vCPUs (AMD EPYC).", "HSE06 ground state, with core levels and field gradients, in VASP (181 atoms): 3,415 s on 16 vCPUs (AMD EPYC)."]}